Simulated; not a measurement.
{"series": "Reduction of M(IV) with 1 × chloride, at a net charge of −1, to M(III), with a proton for each electron", "what_changes": "the element M", "about": "These values are gathered from the members' own records, and the series may have further members that aren't given here. A pair of members is compared in the methods that have both. The methods disagree on it if two put it in opposite orders, each by more than any stated margin, and it's otherwise too close to tell if one is within that margin. Signs are counted likewise. A percentage is null where the mean size is within the margin. Agreement between methods doesn't show that they're right.", "quantities": [{"quantity": "standard potential against the hydrogen electrode, in V, with 12 outer waters", "methods_and_checks": ["Single points in def2-TZVPD and SMD water, with any CCSD(T) in a local approximation (DLPNO) and near its basis limit, on B3LYP-D4's structures and vibrations of the lowest forms that a learned potential proposed, at 25 °C. Any CCSD(T) has ωB97M-V's outer waters. All methods share their arrangements, which scatter by about 6 kJ/mol a solute, so small differences between members may be chance. Against 76 potentials that were measured, or follow from measured constants, ωB97M-V's values with 12 outer waters were 0.20 V off on average (34% of their mean size), with a mean error of +0.12. The other methods' average misses were: PBE0-D3(BJ) 0.19, r²SCAN-D4 0.31, CCSD(T) 0.08 (on 12). Between like-charged cases that differ only in the ion or the ligand, the 104 changes were off by 35% of their measured mean size, and 96% of the 83 of 0.2 V or more had the right sign. Within one oxidation state, the 46 changes were off by 14% of their measured mean size, and 100% of the 35 of 0.2 V or more had the right sign. The check of ωB97M-V, whose marks were 0.3 V, 50% and 85%, was passed."], "members": [{"member": "Ti", "note": "[TiCl(OH)₄(H₂O)]⁻ + H⁺ + e⁻ ⇌ [TiCl(OH)₃(H₂O)₂]⁻.", "ωB97M-V": 0.03, "PBE0-D3(BJ)": -0.15, "r²SCAN-D4": -0.64}, {"member": "Mo", "note": "[MoCl(OH)₄(H₂O)]⁻ + H⁺ + e⁻ ⇌ [MoCl(OH)₃(H₂O)₂]⁻. Its record lists a doubt.", "ωB97M-V": -0.1, "PBE0-D3(BJ)": -0.11, "r²SCAN-D4": -0.42}], "agreement": {"margin": 0.05, "all methods": {"on_each_member's_sign": {"agree": 1, "disagree": 0, "too_close_to_tell": 1}, "on_each_pair's_order": {"agree": 0, "disagree": 1}}, "PBE0-D3(BJ) against ωB97M-V": {"on_each_member's_sign": {"agree": 1, "disagree": 0, "too_close_to_tell": 1}, "on_each_pair's_order": {"agree": 0, "disagree": 0, "too_close_to_tell": 1}, "mean_difference": -0.095, "mean_absolute_difference_as_percent_of_the_mean_size": 146.2, "mean_absolute_difference_in_changes_between_members_as_percent_of_their_mean_size": 130.8}, "r²SCAN-D4 against ωB97M-V": {"on_each_member's_sign": {"agree": 1, "disagree": 0, "too_close_to_tell": 1}, "on_each_pair's_order": {"agree": 0, "disagree": 1}, "mean_difference": -0.495, "mean_absolute_difference_as_percent_of_the_mean_size": 761.5, "mean_absolute_difference_in_changes_between_members_as_percent_of_their_mean_size": 269.2}}}, {"quantity": "standard potential against the hydrogen electrode, in V, with no outer waters", "methods_and_checks": ["Single points in def2-TZVPD and SMD water, with any CCSD(T) in a local approximation (DLPNO) and near its basis limit, on B3LYP-D4's structures and vibrations of the lowest forms that a learned potential proposed, at 25 °C. Each species' form was chosen by ωB97M-V, allowing for outer waters, and so needn't be its lowest without them, or in another method. Against 76 potentials that were measured, or follow from measured constants, ωB97M-V's values with no outer waters were 0.47 V off on average (83% of their mean size), with a mean error of +0.43. The other methods' average misses were: PBE0-D3(BJ) 0.36, r²SCAN-D4 0.27, LC-ωPBE-D3(BJ) 0.44, CCSD(T) 0.29 (on 12). Between like-charged cases that differ only in the ion or the ligand, the 104 changes were off by 29% of their measured mean size, and 99% of the 83 of 0.2 V or more had the right sign. Within one oxidation state, the 46 changes were off by 18% of their measured mean size, and 100% of the 35 of 0.2 V or more had the right sign. The check of ωB97M-V, whose marks were 0.3 V, 50% and 85%, was missed."], "members": [{"member": "Ti", "note": "[TiCl(OH)₄]⁻ + H₂O + H⁺ + e⁻ ⇌ [TiCl(OH)₃(H₂O)₂]⁻.", "ωB97M-V": -0.56, "PBE0-D3(BJ)": -0.75, "r²SCAN-D4": -1.16, "LC-ωPBE-D3(BJ)": -0.52}, {"member": "Mo", "note": "[MoCl(OH)₄(H₂O)]⁻ + H⁺ + e⁻ ⇌ [MoCl(OH)₃(H₂O)₂]⁻. Its record lists a doubt.", "ωB97M-V": -0.43, "PBE0-D3(BJ)": -0.55, "r²SCAN-D4": -0.82, "LC-ωPBE-D3(BJ)": -0.4}], "agreement": {"margin": 0.05, "all methods": {"on_each_member's_sign": {"agree": 2, "disagree": 0}, "on_each_pair's_order": {"agree": 1, "disagree": 0}}, "PBE0-D3(BJ) against ωB97M-V": {"on_each_member's_sign": {"agree": 2, "disagree": 0}, "on_each_pair's_order": {"agree": 1, "disagree": 0}, "mean_difference": -0.155, "mean_absolute_difference_as_percent_of_the_mean_size": 31.3, "mean_absolute_difference_in_changes_between_members_as_percent_of_their_mean_size": 53.8}, "r²SCAN-D4 against ωB97M-V": {"on_each_member's_sign": {"agree": 2, "disagree": 0}, "on_each_pair's_order": {"agree": 1, "disagree": 0}, "mean_difference": -0.495, "mean_absolute_difference_as_percent_of_the_mean_size": 100.0, "mean_absolute_difference_in_changes_between_members_as_percent_of_their_mean_size": 161.5}, "LC-ωPBE-D3(BJ) against ωB97M-V": {"on_each_member's_sign": {"agree": 2, "disagree": 0}, "on_each_pair's_order": {"agree": 1, "disagree": 0}, "mean_difference": 0.035, "mean_absolute_difference_as_percent_of_the_mean_size": 7.1, "mean_absolute_difference_in_changes_between_members_as_percent_of_their_mean_size": 7.7}}}]}